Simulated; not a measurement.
{"formula": "NbPdGa", "space_group": "I4mm", "property": "electric field gradients and quadrupole couplings", "method": {"name": "r²SCAN", "program": "our DFT code", "known_error": "In our tests on 74 crystals, 83 quadrupole couplings of various elements lay typically 10% from the measured ones, and within 25% four times in five, though small ones can be far off."}, "notes": ["The gradients are for atoms at rest. Vzz is the tensor's principal value of largest size. A coupling is the size of eQVzz/h, for the isotope's tabulated quadrupole moment Q (Stone, IAEA, INDC(NDS)-0833, 2021).", "The gradient at Pd is what is left of large parts that cancel. In our repeats of gradients over 0.3 × 10²¹ V/m² that passed our other checks, our DFT code's and VASP's sizes differed by over a quarter at 3 of 36 sites of Pd and 12 of 55 of Pt."], "caution": "Some of these results are doubtful; see the notes after them.", "values": {"sites": {"Nb": {"Vzz_1e21_V_per_m2": 3.35, "asymmetry": 0.0, "isotope": "93Nb", "quadrupole_coupling_size_MHz": 25.9, "highest_NQR_line_MHz": 4.31}, "Pd": {"Vzz_1e21_V_per_m2": -0.46, "asymmetry": 0.0, "isotope": "105Pd", "quadrupole_coupling_size_MHz": 7.3, "highest_NQR_line_MHz": 2.19}, "Ga": {"Vzz_1e21_V_per_m2": -3.8, "asymmetry": 0.0, "Vzz_axis": "along c", "isotope": "69Ga", "quadrupole_coupling_size_MHz": 15.7, "highest_NQR_line_MHz": 7.85}}}, "structure": {"cell": {"a": 2.907, "c": 11.008}, "sites": [["Nb", "2a", 0, 0, 0], ["Pd", "2a", 0, 0, 0.3168], ["Ga", "2a", 0, 0, 0.6704]], "relaxed_in": "r²SCAN", "starting_structure": "a calculated one from the Alexandria database"}, "ground_state": {"method": "r²SCAN", "program": "our DFT code", "energy_above_hull_meV_per_atom": 52, "magnetic_order": "none"}, "notes_on_the_results": {"notes": ["By Löwdin's projections, Ga's p orbital along the axis of Vzz holds 0.85 electrons, and the two across it 0.73 each on average. These counts move charge from anions to cations, so they compare only between sites with like neighbours, and to about 0.03 electron. In our tests an imbalance of under 0.2 electron followed the gradient poorly.", "At Nb and Pd, a coarser mesh of k-points may change the gradient by up to a quarter, or by 0.04 × 10²¹ V/m² where it is small."]}, "run_times": {"this_property": ["Our DFT code, r²SCAN single point with electric field gradients (3 atoms, 21,952 k-points): 20 s on 16 vCPUs (AMD EPYC).", "Our DFT code, r²SCAN single point with electric field gradients (3 atoms, 8,000 k-points): 37 s on 4 vCPUs (AMD EPYC).", "Our DFT code, r²SCAN single point (3 atoms, 4,608 k-points): 24 s on 4 vCPUs (AMD EPYC).", "Together these used 9.4 vCPU-minutes."]}}